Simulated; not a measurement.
{"formula": "BaCrAsO6", "space_group": "P312", "property": "band gap", "method": {"name": "HSE06, without phonons or spin–orbit coupling", "program": "dft", "known_error": "In our tests on 44 magnetic insulators of 3d metals, HSE06 missed the measured gap, mostly an edge of absorption, by 0.7 eV on average, and was usually too wide."}, "notes": ["Whether the gap is direct is judged in the zone of the magnetic cell, which is twice as large as the crystal's primitive cell and folds its bands.", "Excitations within a partly filled d shell can absorb light far below this gap.", "The remaining notes are on the crystal's structure and ground state.", "r²SCAN+U can choose the wrong magnetic order, or give one to a crystal that really has none."], "values": {"band_gap_eV": 2.62, "gap_type": "indirect", "least_direct_gap_eV": 2.67, "sizes_of_the_largest_moments_within_atomic_spheres_μB": {"Cr": 1}}, "structure": {"cell": {"a": 4.968, "c": 5.719}, "sites": [["Ba", "1a", 0, 0, 0], ["Cr", "1d", "1/3", "2/3", 0.5], ["As", "1f", "2/3", "1/3", 0.5], ["O", "6l", 0.407, 0.0038, 0.6858]], "relaxed_in": "r²SCAN+U (U = 1 eV on Cr)", "starting_structure": "a calculated one from the Alexandria database"}, "ground_state": {"method": "r²SCAN+U", "program": "dft", "energy_above_hull_meV_per_atom": 120, "band_gap_eV": 1.18, "magnetic_order": "antiferromagnetic"}, "run_times": {"this_property": ["HSE06 single point with band energies (18 atoms, 36 k-points, bands at 6 k-points, spin-polarised): 2.0 min on 16 vCPUs (AMD EPYC)."]}}